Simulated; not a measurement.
{"formula": "Y5Sc4Al4", "space_group": "C2/m", "property": "magnetic ground state among collinear orders", "method": {"name": "r²SCAN", "program": "dft", "known_error": "On metals with no moment on V to Ni or in an f shell in our tests, it told rightly whether a magnet has a net moment or is an antiferromagnet in 4 of 7, gave moments to 7 of 18 that have no magnetic order, and made weak magnets' moments several times too large. Its competing phases and elements may have used any of our builds. Put on one zero, their energies agreed within 0.13 meV per atom in nine of ten, but about one magnetic run in fifty ended in another state."}, "notes": ["The moments are spins alone, and a site's is that within a sphere whose radius is about 0.4 of its atom's shortest bond.", "A label such as Y3 counts that element's sites, in the structure's order."], "caution": "Some of these results are doubtful; see the notes after them.", "values": {"magnetic_order": "antiferromagnetic", "kind_of_order_is_decided_in_this_method": true, "net_moment_μB_per_formula_unit": 0.0, "site_moments_μB": {"Y3": [0.04, -0.04], "Y2": [0.22, -0.22], "Sc2": [0.23, -0.23], "Sc1": [0.09, -0.09], "Al1": [0.03, -0.03]}, "list_of_orders": [{"order": "spins opposed in none of the Sc–Sc pairs at 4.68 Å and half at 5.73 Å (0.1 μB on Y and 0.3 μB on Sc)", "energy_meV_per_magnetic_atom": -1.1}, {"order": "parallel spins (0.1 μB on Y)", "energy_meV_per_magnetic_atom": -0.9}, {"order": "spins opposed in none of the Sc–Sc pairs at 4.68 Å and all at 5.73 Å (no moment on Y)", "energy_meV_per_magnetic_atom": -0.7}, {"order": "parallel spins (no moment on Y)", "energy_meV_per_magnetic_atom": 0}]}, "structure": {"cell": {"a": 16.178, "b": 4.802, "c": 10.873, "beta": 128.58}, "sites": [["Y", "2a", 0, 0, 0], ["Y", "4i", 0.3085, 0, 0.9305], ["Y", "4i", 0.3979, 0, 0.6967], ["Sc", "4i", 0.1214, 0, 0.5278], ["Sc", "4i", 0.4012, 0, 0.3133], ["Al", "4i", 0.0756, 0, 0.8019], ["Al", "4i", 0.2287, 0, 0.3259]], "relaxed_in": "r²SCAN", "starting_structure": "a calculated one from the Alexandria database"}, "ground_state": {"method": "r²SCAN", "program": "dft", "energy_above_hull_meV_per_atom": 36}, "notes_on_the_results": {"notes": ["By their coarse meshes of k-points, the list's energies can be several meV off.", "The crystal's relaxation began in space group I4/m with 13 atoms in the primitive cell, and didn't keep that symmetry.", "Spins are parallel out to 4.80 Å, and opposed in all of the Y2–Y2 pairs at 5.39 Å and in none of the Sc2–Sc2 pairs at 5.79 Å. DFT often gives a metal weak moments that the real one lacks, so this one's may not be real.", "This is the lowest state found from ten collinear starts. The list's distances and energies, per magnetic atom, are from rougher runs with fewer k-points, on the structure relaxed from parallel spins. The order that ends lowest has none of Sc–Sc at 4.68 Å, all of Y–Y at 5.39 Å and none of Sc–Sc at 5.73 Å opposed. With the full k-points, and relaxed only where that promised a gain, this state lies 36 meV per magnetic atom below parallel spins. The list leaves out further states, from −0.1 up. The atoms that count as magnetic here are 2/5 of the Y and half of the Sc.", "This order ends lower than any in the list, after a relaxation that strains the crystal by up to 10.1% and shifts atoms by up to 0.32 Å.", "A start with parallel spins that is relaxed from this order's structure ends 5.8 meV per magnetic atom above it. So the larger difference holds a change of structure, and isn't only a coupling of the spins."]}}